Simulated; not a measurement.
{"formula": "SrCu2GeSe4", "space_group": "Ama2", "property": "large polarons", "method": {"name": "r²SCAN, by Fröhlich's model and Feynman's solution of it, from the band masses, the Born charges and the vibrations at Γ", "program": "dft", "known_error": "In our tests on six simple semiconductors and halides, the electrons' coupling lay within 20% of the value that follows from measurements in five (listed by Devreese, arXiv:cond-mat/0004497) and was half of it in CuCl (whose measured phonon we took from memory), and holes, edges of d or f bands and compounds of Pb, Bi or Po weren't tested."}, "notes": ["Spin–orbit coupling is left out. Where an edge is made of the levels of Se, other than s levels, it can change that carrier's mass severalfold, and the other values change with the mass.", "Masses are in electron masses, at the polar phonons' energy from each band edge, and α is the Fröhlich coupling. The model leaves out short-range forces, which can trap a carrier whatever its α.", "Here k is in the reciprocal vectors of the cell that is given.", "The remaining notes are on the crystal's structure and ground state.", "r²SCAN puts Cu's and Ag's filled d levels too high, so such a compound's gap is typically 0.6 to 1.1 eV too narrow, and can close."], "caution": "Some of these results are doubtful; see the notes after them.", "structure": {"cell": {"a": 10.763, "b": 10.816, "c": 6.57}, "sites": [["Sr", "4a", 0, 0, 0], ["Cu", "8c", 0.1301, 0.2189, 0.4054], ["Ge", "4b", 0.25, 0.3536, 0.903], ["Se", "4b", 0.25, 0.0522, 0.2451], ["Se", "4b", 0.25, 0.3934, 0.2587], ["Se", "8c", 0.0765, 0.2471, 0.7589]], "relaxed_in": "r²SCAN", "starting_structure": "a calculated one from the Materials Project"}, "values": {"electron_frohlich_coupling": 0.795, "electron_polaron_binding_meV": 16, "electron_polaron_mass_m_e": 0.62, "hole_frohlich_coupling": 1.27, "hole_polaron_binding_meV": 26, "hole_polaron_mass_m_e": 1.4, "mean_longitudinal_polar_phonon_meV": 20}, "ground_state": {"method": "r²SCAN", "program": "dft", "energy_above_hull_meV_per_atom": 12, "magnetic_order": "none"}, "notes_on_the_results": {"notes": ["ε∞ is 8.22 and ε₀ is 12.2, and 1/ε∞ − 1/ε₀, as a mean over directions, is 0.0401. The longitudinal polar modes that screen most lie between 14 and 35 meV.", "Electrons, at a point near k = (0, 0, 0.65): the conductivity mass is 0.53, and α uses ⟨√m⟩² = 0.56. Summed over the polar modes, α is 0.80, and with a mean phonon of 21 meV the length √(ħ/2mω) is 18.3 Å. The polaron is bound by 16.5 meV, and its mass is 0.62. Another valley at Γ, 0.09 eV further from the gap, is left out.", "Holes, at the zone-boundary point k = (0, 1, 0): the conductivity mass is 0.99, and α uses ⟨√m⟩² = 1.4. Summed over the polar modes, α is 1.27, and with a mean phonon of 20 meV the length √(ħ/2mω) is 11.4 Å. The polaron is bound by 26.2 meV, and its mass is 1.4. With the band's anisotropy, the coupling is taken to add to the polaron's mass as α = 1.85 would in a round band. By direction and band, the masses run from about 0.38 to 4.4 or more, so one mass stands for them only roughly.", "With so narrow a calculated gap, ε∞ and a light band's mass can be far off, and the polarons' values with them."]}, "run_times": {"this_property": ["r²SCAN DFPT Γ-point phonons, permittivity and Born charges with their ground state (16 atoms, 75 k-points, 320-point k-mesh for the density and further k-points of its own for the field's response): 8.2 min on 16 vCPUs (AMD EPYC).", "r²SCAN single point with band energies, 2 runs (16 atoms, 75 k-points): 29 s (bands at 56 k-points) and 42 s (bands at 106 k-points) on 16 vCPUs (AMD EPYC).", "r²SCAN single point with band energies, 4 runs (16 atoms, 75 k-points): from 23 s (bands at 1 k-point) to 28 s (bands at 4 k-points) on 4 vCPUs (AMD EPYC), summing to 1.8 min.", "Together these used 2.6 vCPU-hours."]}}